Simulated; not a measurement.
{"material": "amorphous Ta₅₁Si₃₁Ti₁₀Ga₈ oxide", "family": "optical oxide films and glasses", "design": {"base": "Ta", "second": "Ga", "second_percent": 8, "third": "Si", "third_percent": 31, "fourth": "Ti", "fourth_percent": 10}, "nominal_atomic_percent": {"Ga": 2.49, "O": 68.9, "Si": 9.64, "Ta": 15.86, "Ti": 3.11}, "method": "One cell of this glass, which learned potentials quenched from the melt and DFT then relaxed. One cell's values scatter about the glass's. Springs kept the hot anions from pairing. So fast a quench leaves more disorder than a real glass has, and the composition may really crystallise or unmix. VASP then calculated the cells in r²SCAN+rVV10 at one k-point, without spin. A cell counts as relaxed if no force is over 0.15 eV/Å. A learned potential proposes how the ions follow a strain or a field, and directions in which it slides are pinned. That can leave one cell's modulus a fifth too high. The moduli are Voigt's averages, an upper bound. Neighbours are counted within 1.32 times the cation's usual distance to its three nearest anions, and their means are over the cations. The mean bond length averages each kind of bond's median. The formation energy is from the elements' crystals and molecules, whose runs had their own cutoff and k-meshes, with no correction. The electrons' responses are plain r²SCAN's. The spectrum is of independent electrons on a finer mesh, with the empty bands raised by HSE06's shift. Tauc's line is fitted where α is 30,000 to 200,000 per cm, and no gap is given where it ends well below the cells' lowest transitions. The index is at 633 nm, from ε∞ in a finite field, with that spectrum's dispersion.", "check_against_measurements": {"summary": "Against measurements on dense films and bulk glasses of oxides and oxynitrides, this method's mean error, and its root-mean-square error in a change, were: density 1% low and 5% (45 cases); Young's modulus 18% low and 21% (29 cases); index 1% high and 3% (34 cases); dielectric constant κ 3% low and 37% (76 cases); Tauc gap 13% low and 23% (31 cases, and 1 with no value). Over amorphous materials of all sorts, they were 1% high and 2% for 50 bond lengths, and 1% high and 13% for 53 coordination numbers. No formation energy or thermal conductivity was compared.", "properties": {"density": {"bar": "met", "least_change_taken_as_resolved": "12%"}, "Young's modulus": {"bar": "missed, with an error in a change of 21% (23% among films), against a bar of 11% and 64% for predicting no change", "least_change_taken_as_resolved": "26%"}, "refractive index": {"bar": "missed, with an error in a change of 4.1% among films, against a bar of 3.5% and 19% for predicting no change", "least_change_taken_as_resolved": "7%"}, "dielectric constant κ": {"bar": "missed, with an error in a change of 37% (45% among films), against a bar of 15% and 90% for predicting no change", "least_change_taken_as_resolved": "57%"}, "Tauc gap": {"bar": "missed, with an error in a change of 23%, against a bar of 9% and 39% for predicting no change", "least_change_taken_as_resolved": "26%"}, "mean bond length": {"bar": "missed, with an error in a change of 2.7% among films, against a bar of 2% and 22% for predicting no change", "least_change_taken_as_resolved": "4%"}, "mean coordination number": {"bar": "missed, with an error in a change of 13% (15% among films), against a bar of 10% and 69% for predicting no change", "least_change_taken_as_resolved": "17%"}}}, "atoms_in_the_cell": {"Ga": 2, "O": 69, "Si": 10, "Ta": 16, "Ti": 3}, "density_g_per_cm3": 5.11, "youngs_modulus_gpa": 69.071, "mean_coordination": 4.774, "mean_bond_length_angstrom": 1.839, "formation_energy_ev_per_atom": -2.964, "static_dielectric_constant": 10.577, "refractive_index": 1.846, "tauc_gap_ev": 4.371, "bulk_modulus_gpa": 38.517, "shear_modulus_gpa": 28.753, "electronic_dielectric_constant": 3.298, "hse06_gap_between_levels_at_gamma_ev": 4.762, "failures": [], "structure_from_the_learned_potential": {"cubic_cell_side_angstrom": 11.405, "positions_angstrom": {"Ga": [[7.244, 2.069, 5.657], [2.369, 2.307, 6.338]], "O": [[7.827, 10.147, 6.87], [4.433, 6.587, 2.308], [9.569, 9.814, 4.777], [3.624, 1.706, 10.302], [3.346, 10.946, 8.854], [0.005, 10.266, 2.186], [5.19, 4.96, 4.173], [4.085, 8.443, 9.592], [2.007, 8.095, 1.49], [3.513, 1.948, 7.663], [9.888, 1.58, 5.354], [2.431, 4.333, 10.921], [3.95, 4.022, 1.931], [8.459, 11.333, 9.617], [9.095, 6.374, 1.214], [10.669, 4.095, 4.332], [1.928, 8.889, 8.189], [10.385, 7.896, 3.025], [1.961, 2.297, 0.989], [0.026, 4.617, 10.349], [7.869, 1.395, 7.235], [11.163, 8.668, 0.148], [10.985, 1.582, 2.837], [9.037, 10.059, 1.142], [0.015, 8.863, 6.084], [2.664, 11.341, 2.745], [6.362, 6.493, 10.179], [10.348, 11.377, 7.375], [5.594, 9.164, 0.506], [9.226, 6.404, 9.443], [10.587, 2.505, 0.309], [2.666, 1.001, 5.044], [9.681, 3.85, 6.899], [2.504, 6.797, 6.28], [5.477, 3.262, 11.301], [4.521, 5.177, 6.674], [8.613, 3.111, 2.22], [8.85, 6.03, 3.967], [9.464, 6.54, 6.742], [7.71, 7.988, 2.672], [7.769, 8.224, 11.198], [5.277, 0.271, 4.206], [1.707, 2.821, 3.658], [2.217, 4.146, 5.792], [6.728, 10.801, 2.307], [7.994, 4.382, 11.091], [0.173, 6.542, 8.302], [3.122, 9.848, 5.924], [0.568, 11.105, 4.514], [2.469, 5.058, 8.277], [2.054, 9.607, 10.742], [9.964, 2.108, 9.085], [7.951, 1.688, 0.069], [1.643, 7.008, 10.6], [10.789, 11.275, 11.155], [2.145, 5.983, 3.671], [5.682, 2.951, 5.838], [0.676, 2.199, 7.036], [0.51, 4.634, 1.999], [8.165, 3.466, 4.829], [6.455, 4.858, 1.866], [6.057, 1.952, 2.181], [7.03, 5.309, 6.122], [3.99, 9.05, 3.582], [6.53, 9.514, 9.004], [7.714, 1.12, 4.091], [9.838, 8.623, 8.195], [1.543, 8.48, 4.227], [5.598, 0.744, 8.755]], "Si": [[5.02, 5.066, 2.572], [2.924, 5.27, 6.756], [9.068, 7.007, 2.714], [10.052, 7.017, 8.17], [3.983, 1.041, 8.876], [2.877, 9.516, 9.356], [10.619, 10.059, 0.789], [5.628, 4.555, 5.677], [6.453, 0.743, 3.148], [1.338, 8.329, 0.024]], "Ta": [[9.573, 1.262, 10.669], [7.345, 9.286, 1.405], [3.608, 10.85, 4.287], [0.653, 3.626, 0.476], [7.062, 3.191, 0.978], [5.868, 8.337, 10.23], [8.84, 5.094, 5.632], [3.603, 3.086, 0.239], [2.938, 7.549, 2.979], [10.283, 2.05, 7.149], [7.213, 11.297, 8.305], [11.224, 9.425, 3.924], [1.861, 8.545, 6.348], [9.684, 9.84, 6.72], [8.159, 6.206, 10.931], [9.619, 2.545, 3.693]], "Ti": [[1.279, 0.994, 3.429], [1.09, 4.427, 3.828], [1.25, 5.636, 9.498]]}}, "structure_relaxed_by_dft": {"cubic_cell_side_angstrom": 11.403, "positions_angstrom": {"Ga": [[7.285, 2.069, 5.67], [2.352, 2.309, 6.314]], "O": [[7.812, 10.17, 6.855], [4.439, 6.589, 2.319], [9.557, 9.836, 4.773], [3.633, 1.693, 10.303], [3.331, 10.959, 8.835], [11.401, 10.275, 2.187], [5.217, 4.941, 4.172], [4.072, 8.453, 9.558], [2.031, 8.118, 1.497], [3.476, 1.98, 7.673], [9.854, 1.588, 5.359], [2.446, 4.305, 10.93], [3.96, 4.027, 1.939], [8.448, 11.332, 9.631], [9.074, 6.359, 1.215], [10.676, 4.095, 4.354], [1.897, 8.904, 8.181], [10.373, 7.904, 3.011], [1.97, 2.276, 1.031], [0.032, 4.638, 10.376], [7.914, 1.41, 7.263], [11.181, 8.646, 0.155], [10.964, 1.566, 2.829], [9.036, 10.016, 1.124], [0.004, 8.892, 6.07], [2.67, 11.303, 2.744], [6.35, 6.456, 10.173], [10.359, 11.383, 7.38], [5.571, 9.146, 0.482], [9.209, 6.398, 9.418], [10.605, 2.484, 0.318], [2.688, 0.992, 5.041], [9.646, 3.859, 6.916], [2.515, 6.797, 6.295], [5.481, 3.261, 11.29], [4.519, 5.17, 6.671], [8.608, 3.138, 2.226], [8.847, 6.032, 3.959], [9.493, 6.566, 6.725], [7.694, 7.998, 2.675], [7.746, 8.196, 11.192], [5.3, 0.272, 4.207], [1.697, 2.802, 3.676], [2.21, 4.157, 5.779], [6.742, 10.827, 2.278], [8.015, 4.346, 11.065], [0.184, 6.561, 8.318], [3.12, 9.855, 5.933], [0.577, 11.115, 4.506], [2.458, 5.029, 8.278], [2.059, 9.618, 10.737], [9.965, 2.116, 9.099], [7.959, 1.665, 0.114], [1.689, 7.005, 10.604], [10.795, 11.253, 11.142], [2.138, 5.978, 3.678], [5.711, 2.946, 5.853], [0.656, 2.216, 7.012], [0.505, 4.612, 2.02], [8.165, 3.489, 4.818], [6.467, 4.886, 1.841], [6.047, 1.974, 2.179], [7.029, 5.324, 6.14], [4.005, 9.031, 3.616], [6.529, 9.523, 9.01], [7.733, 1.141, 4.067], [9.835, 8.639, 8.206], [1.54, 8.48, 4.233], [5.585, 0.761, 8.704]], "Si": [[5.035, 5.073, 2.574], [2.922, 5.267, 6.761], [9.049, 7.012, 2.706], [10.055, 7.031, 8.172], [3.974, 1.052, 8.859], [2.861, 9.528, 9.337], [10.619, 10.039, 0.785], [5.639, 4.548, 5.685], [6.459, 0.755, 3.138], [1.364, 8.329, 0.028]], "Ta": [[9.572, 1.246, 10.676], [7.321, 9.283, 1.392], [3.621, 10.847, 4.292], [0.666, 3.617, 0.49], [7.073, 3.201, 0.972], [5.85, 8.31, 10.207], [8.837, 5.108, 5.639], [3.615, 3.057, 0.261], [2.947, 7.554, 2.994], [10.255, 2.053, 7.161], [7.204, 11.29, 8.31], [11.208, 9.42, 3.929], [1.857, 8.548, 6.339], [9.676, 9.849, 6.722], [8.145, 6.185, 10.916], [9.614, 2.546, 3.693]], "Ti": [[1.27, 0.978, 3.395], [1.091, 4.422, 3.851], [1.253, 5.638, 9.505]]}}, "run_times": ["melt and quench on the learned potential PET-MAD-S 1.6 (with VASP's single points, to correct its pressure), 6 runs (96 to 100 atoms): 7,118 to 7,657 s each on 4 vCPUs (AMD EPYC).", "r²SCAN+rVV10 relaxation in VASP, 6 runs (96 to 100 atoms): 1,536 to 2,995 s each on 16 vCPUs (AMD EPYC, Intel Xeon).", "r²SCAN response to a field in VASP, 4 runs (96 to 100 atoms): 1,086 to 2,552 s each on 16 vCPUs (AMD EPYC, Intel Xeon).", "r²SCAN response to a field in VASP (again, by damped steps, as the Born charges had missed their sum rule) (100 atoms): 2,189 s on 16 vCPUs (Intel Xeon).", "r²SCAN+rVV10 force constants in VASP, 4 runs (96 to 100 atoms): 1,283 to 1,474 s each on 16 vCPUs (AMD EPYC).", "r²SCAN+rVV10 elastic constants in VASP, 4 runs (96 to 100 atoms): 1,887 to 3,533 s each on 16 vCPUs (AMD EPYC, Intel Xeon).", "HSE06 levels in VASP, 4 runs (96 to 100 atoms): 169 to 266 s each on 16 vCPUs (AMD EPYC).", "r²SCAN optical spectrum in VASP, 4 runs (96 to 100 atoms): 806 to 955 s each on 16 vCPUs (AMD EPYC, Intel Xeon).", "r²SCAN+rVV10 elastic constants in VASP, with no result, 2 runs: 2,260 to 2,802 s each on 16 vCPUs (AMD EPYC)."]}